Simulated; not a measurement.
{"formula": "CaY2As2", "space_group": "P4/mbm", "property": "electric field gradients and quadrupole couplings", "method": {"name": "r²SCAN", "program": "dft", "known_error": "In our tests on 74 crystals, 83 quadrupole couplings of various elements lay typically 10% from the measured ones, and within 25% four times in five, though small ones can be far off."}, "notes": ["The gradients are for atoms at rest. Vzz is the tensor's principal value of largest size. A coupling is the size of eQVzz/h, for the isotope's tabulated quadrupole moment Q (Stone, IAEA, INDC(NDS)-0833, 2021)."], "caution": "Some of these results are doubtful; see the notes after them.", "structure": {"cell": {"a": 7.847, "c": 3.98}, "sites": [["Ca", "2a", 0, 0, 0], ["Y", "4h", 0.1548, 0.6548, 0.5], ["As", "4g", 0.3488, 0.8488, 0]], "relaxed_in": "r²SCAN", "starting_structure": "a calculated one from the Alexandria database"}, "values": {"sites": {"Ca": {"Vzz_1e21_V_per_m2": -1.3, "asymmetry": 0.0, "isotope": "43Ca", "quadrupole_coupling_size_MHz": 1.29, "highest_NQR_line_MHz": 0.276}, "Y": {"Vzz_1e21_V_per_m2": -4.57, "asymmetry": 0.9}, "As": {"Vzz_1e21_V_per_m2": 1.01, "asymmetry": 0.69, "Vzz_axis": "along c", "isotope": "75As", "quadrupole_coupling_size_MHz": 7.59, "highest_NQR_line_MHz": 4.08}}}, "ground_state": {"method": "r²SCAN", "program": "dft", "energy_above_hull_meV_per_atom": 113, "magnetic_order": "none"}, "notes_on_the_results": {"notes": ["By Löwdin's projections, As's p orbital along the axis of Vzz holds 1.35 electrons, and the two across it 1.35 each on average. These counts move charge from anions to cations, so they compare only between sites with like neighbours, and to about 0.03 electron. In our tests an imbalance of under 0.2 electron followed the gradient poorly.", "At Ca and Y, a coarser mesh of k-points may change the gradient by up to a quarter, or by 0.04 × 10²¹ V/m² where it is small.", "Where the asymmetry is near 1, Vzz's sign and axis say little."]}, "run_times": {"this_property": ["r²SCAN single point with electric field gradients (10 atoms, 1,664 k-points): 17 s on 16 vCPUs (Intel Xeon).", "r²SCAN single point with electric field gradients (10 atoms, 704 k-points): 36 s on 4 vCPUs (Intel Xeon).", "r²SCAN single point (10 atoms, 350 k-points): 47 s on 4 vCPUs (Intel Xeon).", "Together these used 10 vCPU-minutes."]}}